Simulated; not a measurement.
{"formula": "V2GeC", "space_group": "P6_3/mmc", "property": "the elastic constants, and the bulk, shear and Young's moduli", "method": {"name": "small strains, starting from the crystal as relaxed in revPBE+D3", "program": "our DFT code", "run_in": "revPBE+D3", "as_run": ["Our DFT code strained the relaxed crystal, in revPBE+D3."], "in_general": "The cell is strained slightly along each independent direction, its atoms are relaxed, and the elastic constants are read from the stresses, in the ground state's own method and magnetic order. The moduli are Hill's means for a dense polycrystal at 0 K. They say how a perfect crystal gives at first, and nothing of when it yields or breaks. Our DFT code, VASP or ABINIT gives the forces and stresses, and our own scripts fit the constants to them. Outside our DFT code they also relax the atoms, and they correct VASP's stress for its cutoff."}, "notes": ["Our DFT code strained the relaxed crystal, in revPBE+D3."], "values": {"bulk_modulus_in_GPa": 210, "shear_modulus_in_GPa": 120, "Young's_modulus_in_GPa": 301}, "structure": {"cell": {"a": 2.943, "c": 12.026}, "sites": [["V", "4f", "1/3", "2/3", 0.5897], ["Ge", "2c", "1/3", "2/3", 0.25], ["C", "2a", 0, 0, 0]], "relaxed_in": "revPBE+D3", "starting_structure": "a calculated one from the Materials Project"}, "notes_on_the_results": {"notes": ["Elastic constants in GPa (atoms relaxed under strains of about 2%, x along a and y in the plane of a and b): C₁₁ = 322, C₁₂ = 139, C₁₃ = 160, C₃₃ = 334, C₄₄ = 187.", "A polycrystal, by Hill's mean: bulk modulus 210 GPa, shear modulus 120 GPa, Young's modulus 301 GPa, Poisson's ratio 0.26."]}, "run_times": {"this_calculation": ["Our DFT code, revPBE+D3 relaxation in a fixed cell for the elastic constants, 4 runs (8 atoms, 3,174 k-points): from 7 s (3 steps) to 71 s (4 steps) on 16 vCPUs (AMD EPYC), summing to 2.0 min."]}}